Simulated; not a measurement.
{"formula": "Ce2Pd2Cd", "space_group": "P4/mbm", "property": "altermagnetism and spin splitting", "method": {"name": "r²SCAN", "program": "dft", "known_error": "Its classing of a given order agreed with a second analysis for all 137 antiferromagnets in our tests, so it is as sure as the calculated order and structure."}, "notes": ["In the calculated order, spins are opposed in all of the Ce–Ce pairs at 3.87 Å and in none at 3.90 Å. The real crystal's pattern can be another.", "The remaining notes are on the crystal's structure and ground state.", "r²SCAN leaves the 4f electron of trivalent Ce at the Fermi level, which can make an insulator a metal. A partly filled 4f shell has several states in r²SCAN, and a calculation can end in one that is up to 0.1 eV per atom above the lowest.", "r²SCAN can give a metal moments that are too large, or that the real one lacks, and can choose the wrong order."], "caution": "The crystal's structure or ground state is in some doubt; see the notes after the results.", "structure": {"cell": {"a": 7.815, "c": 3.902}, "sites": [["Ce", "4g", 0.1749, 0.6749, 0], ["Pd", "4h", 0.3713, 0.8713, 0.5], ["Cd", "2b", 0, 0, 0.5]], "relaxed_in": "r²SCAN", "starting_structure": "a calculated one from the Materials Project"}, "values": {"is_altermagnet": false, "largest_spin_moment_within_a_sphere_μB": 0.95, "best_other_order_less_best_altermagnet_meV_per_magnetic_atom": -61}, "ground_state": {"method": "r²SCAN", "program": "dft", "energy_above_hull_meV_per_atom": 0, "magnetic_order": "antiferromagnetic", "kind_of_order_is_decided_in_this_method": false}, "notes_on_the_results": {"notes": ["It isn't an altermagnet, since an inversion takes one spin's atoms to the other's, which makes the two spins' bands the same at every k-point. Of the orders that were searched, the best altermagnet lies 61 meV per Ce higher. That compares the best order of each sort on the structure and k-points of the search's rougher runs, and so leaves out what each gains by relaxing.", "The remaining notes are on the crystal's structure and ground state.", "The magnetic order is undecided, since the lowest states are too close to rank with confidence.", "A distortion to a lower symmetry strains the crystal by up to 0.3%, which is averaged out in the structure that is given."]}}